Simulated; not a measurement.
{"series": "Ions by the loss of Br from CBrₙI, in the gas", "what_changes": "the number of Br ligands, n", "about": "These values are gathered from the members' own records, and the series may have further members that aren't given here. A pair of members is compared in the methods that have both. The methods disagree on it if two put it in opposite orders, each by more than any stated margin, and it's otherwise too close to tell if one is within that margin. Signs are counted likewise. A percentage is null where the mean size is within the margin. Agreement between methods doesn't show that they're right.", "quantities": [{"quantity": "the threshold at 0 K of dissociative attachment, with the electron on what is lost, in eV", "methods_and_checks": ["A threshold is the least energy that an electron has to bring for the parts at rest, with no barrier or resonance calculated, and a negative one means that the step gives out energy. Single points in PySCF, in a triple-zeta basis with diffuse functions (quadruple zeta for CCSD(T)), on ωB97X-D3(BJ) structures, with a shared spin–orbit shift and, unless the value is vertical, zero-point energy. A member may never have been made. Each ion has the lowest form that any start reached. Other isomers weren't searched for, and may lie lower. Thresholds of attachment aren't checked against measurements."], "members": [{"member": "e⁻ + CBrI → CI + Br⁻", "ωB97M-V": -0.55, "PBE0-D3(BJ)": -0.48, "r²SCAN-D4": -0.53, "B2GP-PLYP-D3(BJ)": -0.55, "CCSD(T)": -0.6}, {"member": "e⁻ + CBr2I → CBrI + Br⁻", "ωB97M-V": -0.87, "PBE0-D3(BJ)": -0.66, "r²SCAN-D4": -0.8, "B2GP-PLYP-D3(BJ)": -0.78, "CCSD(T)": -0.96}, {"member": "e⁻ + CBr3I → CBr2I + Br⁻", "ωB97M-V": -1.03, "PBE0-D3(BJ)": -1.12, "r²SCAN-D4": -1.26, "B2GP-PLYP-D3(BJ)": -1.0, "CCSD(T)": -1.04}], "agreement": {"margin": 0.05, "all methods": {"on_each_member's_sign": {"agree": 3, "disagree": 0}, "on_each_pair's_order": {"agree": 3, "disagree": 0}}, "PBE0-D3(BJ) against ωB97M-V": {"on_each_member's_sign": {"agree": 3, "disagree": 0}, "on_each_pair's_order": {"agree": 3, "disagree": 0}, "mean_difference": 0.0633, "mean_absolute_difference_as_percent_of_the_mean_size": 15.1, "mean_absolute_difference_in_changes_between_members_as_percent_of_their_mean_size": 62.5}, "r²SCAN-D4 against ωB97M-V": {"on_each_member's_sign": {"agree": 3, "disagree": 0}, "on_each_pair's_order": {"agree": 3, "disagree": 0}, "mean_difference": -0.0467, "mean_absolute_difference_as_percent_of_the_mean_size": 13.1, "mean_absolute_difference_in_changes_between_members_as_percent_of_their_mean_size": 62.5}, "B2GP-PLYP-D3(BJ) against ωB97M-V": {"on_each_member's_sign": {"agree": 3, "disagree": 0}, "on_each_pair's_order": {"agree": 3, "disagree": 0}, "mean_difference": 0.04, "mean_absolute_difference_as_percent_of_the_mean_size": 4.9, "mean_absolute_difference_in_changes_between_members_as_percent_of_their_mean_size": 18.7}, "CCSD(T) against ωB97M-V": {"on_each_member's_sign": {"agree": 3, "disagree": 0}, "on_each_pair's_order": {"agree": 3, "disagree": 0}, "mean_difference": -0.05, "mean_absolute_difference_as_percent_of_the_mean_size": 6.1, "mean_absolute_difference_in_changes_between_members_as_percent_of_their_mean_size": 16.7}}}, {"quantity": "the threshold at 0 K of dissociative ionisation, in eV", "methods_and_checks": ["A threshold is the least energy that an electron has to bring for the parts at rest, with no barrier or resonance calculated, and a negative one means that the step gives out energy. Single points in PySCF, in a triple-zeta basis with diffuse functions (quadruple zeta for CCSD(T)), on ωB97X-D3(BJ) structures, with a shared spin–orbit shift and, unless the value is vertical, zero-point energy. A member may never have been made. Each ion has the lowest form that any start reached. Other isomers weren't searched for, and may lie lower. The check that follows covers only the members that are marked as within it. On 16 measured thresholds of dissociative ionisation (of halomethanes, three hydrides and three carbonyls), ωB97M-V is off by a mean of 0.25 eV (2.1%), which passes the limit of 3% that was set beforehand, as do its trends."], "members": [{"member": "e⁻ + CBrI → CI⁺ + Br + 2 e⁻", "note": "It's within the check.", "ωB97M-V": 11.23, "PBE0-D3(BJ)": 11.51, "r²SCAN-D4": 11.52, "B2GP-PLYP-D3(BJ)": 11.15, "CCSD(T)": 11.05}, {"member": "e⁻ + CBr2I → CBrI⁺ + Br + 2 e⁻", "ωB97M-V": 10.82, "PBE0-D3(BJ)": 10.89, "r²SCAN-D4": 10.78, "B2GP-PLYP-D3(BJ)": 10.75, "CCSD(T)": 10.77}, {"member": "e⁻ + CBr3I → CBr2I⁺ + Br + 2 e⁻", "note": "It's within the check.", "ωB97M-V": 9.88, "PBE0-D3(BJ)": 9.84, "r²SCAN-D4": 9.71, "B2GP-PLYP-D3(BJ)": 9.82, "CCSD(T)": 9.91}], "agreement": {"margin": 0.05, "all methods": {"on_each_member's_sign": {"agree": 3, "disagree": 0}, "on_each_pair's_order": {"agree": 3, "disagree": 0}}, "PBE0-D3(BJ) against ωB97M-V": {"on_each_member's_sign": {"agree": 3, "disagree": 0}, "on_each_pair's_order": {"agree": 3, "disagree": 0}, "mean_difference": 0.103, "mean_absolute_difference_as_percent_of_the_mean_size": 1.2, "mean_absolute_difference_in_changes_between_members_as_percent_of_their_mean_size": 23.7}, "r²SCAN-D4 against ωB97M-V": {"on_each_member's_sign": {"agree": 3, "disagree": 0}, "on_each_pair's_order": {"agree": 3, "disagree": 0}, "mean_difference": 0.0267, "mean_absolute_difference_as_percent_of_the_mean_size": 1.6, "mean_absolute_difference_in_changes_between_members_as_percent_of_their_mean_size": 34.1}, "B2GP-PLYP-D3(BJ) against ωB97M-V": {"on_each_member's_sign": {"agree": 3, "disagree": 0}, "on_each_pair's_order": {"agree": 3, "disagree": 0}, "mean_difference": -0.07, "mean_absolute_difference_as_percent_of_the_mean_size": 0.7, "mean_absolute_difference_in_changes_between_members_as_percent_of_their_mean_size": 1.5}, "CCSD(T) against ωB97M-V": {"on_each_member's_sign": {"agree": 3, "disagree": 0}, "on_each_pair's_order": {"agree": 3, "disagree": 0}, "mean_difference": -0.0667, "mean_absolute_difference_as_percent_of_the_mean_size": 0.8, "mean_absolute_difference_in_changes_between_members_as_percent_of_their_mean_size": 15.6}}}, {"quantity": "the threshold at 0 K of dissociative attachment, with the electron on what remains, in eV", "methods_and_checks": ["A threshold is the least energy that an electron has to bring for the parts at rest, with no barrier or resonance calculated, and a negative one means that the step gives out energy. Single points in PySCF, in a triple-zeta basis with diffuse functions (quadruple zeta for CCSD(T)), on ωB97X-D3(BJ) structures, with a shared spin–orbit shift and, unless the value is vertical, zero-point energy. A member may never have been made. Each ion has the lowest form that any start reached. Other isomers weren't searched for, and may lie lower. Thresholds of attachment aren't checked against measurements."], "members": [{"member": "e⁻ + CBrI → CI⁻ + Br", "ωB97M-V": 0.92, "PBE0-D3(BJ)": 0.98, "r²SCAN-D4": 0.93, "B2GP-PLYP-D3(BJ)": 0.96, "CCSD(T)": 0.97}, {"member": "e⁻ + CBr2I → CBrI⁻ + Br", "ωB97M-V": 0.29, "PBE0-D3(BJ)": 0.42, "r²SCAN-D4": 0.29, "B2GP-PLYP-D3(BJ)": 0.35, "CCSD(T)": 0.23}, {"member": "e⁻ + CBr3I → CBr2I⁻ + Br", "ωB97M-V": -0.12, "PBE0-D3(BJ)": -0.08, "r²SCAN-D4": -0.26, "B2GP-PLYP-D3(BJ)": -0.07, "CCSD(T)": -0.19}], "agreement": {"margin": 0.05, "all methods": {"on_each_member's_sign": {"agree": 3, "disagree": 0}, "on_each_pair's_order": {"agree": 3, "disagree": 0}}, "PBE0-D3(BJ) against ωB97M-V": {"on_each_member's_sign": {"agree": 3, "disagree": 0}, "on_each_pair's_order": {"agree": 3, "disagree": 0}, "mean_difference": 0.0767, "mean_absolute_difference_as_percent_of_the_mean_size": 17.3, "mean_absolute_difference_in_changes_between_members_as_percent_of_their_mean_size": 8.7}, "r²SCAN-D4 against ωB97M-V": {"on_each_member's_sign": {"agree": 3, "disagree": 0}, "on_each_pair's_order": {"agree": 3, "disagree": 0}, "mean_difference": -0.0433, "mean_absolute_difference_as_percent_of_the_mean_size": 11.3, "mean_absolute_difference_in_changes_between_members_as_percent_of_their_mean_size": 14.4}, "B2GP-PLYP-D3(BJ) against ωB97M-V": {"on_each_member's_sign": {"agree": 3, "disagree": 0}, "on_each_pair's_order": {"agree": 3, "disagree": 0}, "mean_difference": 0.05, "mean_absolute_difference_as_percent_of_the_mean_size": 11.3, "mean_absolute_difference_in_changes_between_members_as_percent_of_their_mean_size": 1.9}, "CCSD(T) against ωB97M-V": {"on_each_member's_sign": {"agree": 3, "disagree": 0}, "on_each_pair's_order": {"agree": 3, "disagree": 0}, "mean_difference": -0.0267, "mean_absolute_difference_as_percent_of_the_mean_size": 13.5, "mean_absolute_difference_in_changes_between_members_as_percent_of_their_mean_size": 11.5}}}]}